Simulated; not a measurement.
{"formula": "La3VO6", "space_group": "Cmc2_1", "property": "a calculation that gave no result", "of": {"calculation": "magnetocrystalline anisotropy", "settings": {"functional": "r2SCAN", "self-consistent": false}}, "method": {"name": "magnetocrystalline anisotropy, for the crystal as relaxed in r²SCAN+U (U = 1 eV on V)", "program": "dft"}, "notes": ["The remaining notes are on the crystal's structure and ground state.", "In our tests on oxides, the gap in r²SCAN with a U missed measured ones by 0.5 eV on average, and was about as often too wide as too narrow.", "r²SCAN+U can choose the wrong magnetic order, or give one to a crystal that really has none."], "caution": "The crystal's structure or ground state is in some doubt; see the notes after the results.", "structure": {"cell": {"a": 9.417, "b": 11.841, "c": 5.742}, "sites": [["La", "4a", 0, 0.1051, 0], ["La", "8b", 0.1945, 0.3928, 0.0368], ["V", "4a", 0, 0.3074, 0.5739], ["O", "4a", 0, 0.286, 0.2439], ["O", "4a", 0, 0.453, 0.7151], ["O", "8b", 0.1518, 0.2391, 0.7425], ["O", "8b", 0.1593, 0.012, 0.2712]], "relaxed_in": "r²SCAN+U (U = 1 eV on V)", "starting_structure": "a calculated one from the Alexandria database"}, "ground_state": {"method": "r²SCAN+U", "program": "dft", "energy_above_hull_meV_per_atom": 64, "magnetic_order": "ferromagnetic", "kind_of_order_is_decided_in_this_method": false}, "notes_on_the_results": {"notes": ["The anisotropy is not settled, since the spins' response to spin–orbit coupling comes out unstable in second variation. Self-consistent runs, which don't need that response, weren't made. An unstable response may be the method's fault, or the calculated collinear order may be no minimum.", "The remaining notes are on the crystal's structure and ground state.", "The magnetic order is undecided, since the lowest states are too close to rank with confidence.", "The gap depends on the order: in r²SCAN+U and on the same k-points, another state, with opposed spins and no net moment, has a gap that is 0.11 eV wider."]}, "run_times": {"this_calculation": ["r²SCAN single point with force-theorem magnetic anisotropy, stopped by an error, 3 runs (20 atoms, 36 k-points, spin-polarised): 56 to 70 s each on 16 vCPUs (AMD EPYC), summing to 3.1 min.", "r²SCAN single point, 2 runs (20 atoms, spin-polarised): 53 s (36 k-points) and 55 s (54 k-points) on 4 vCPUs (AMD EPYC).", "pymatgen, Ewald sums of magnetic dipoles: 1 s on 4 vCPUs (AMD EPYC).", "Together these used 57 vCPU-minutes."]}}